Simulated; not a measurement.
{"formula": "Ni3AlGe", "space_group": "P-1", "property": "optical response and colour of a metal", "method": {"name": "r²SCAN", "program": "dft", "known_error": "In our tests on 21 metals, its reflectance near 633 nm missed the measured one by 4 percentage points in the median, but by 19 to 28 in copper, TiN and AuAl₂, and in an earlier test by 38 in VN."}, "notes": ["The spectrum is that of independent particles, without local fields or spin–orbit coupling. The free electrons' damping isn't calculated, but taken as 0.1 eV. The transitions between bands are smeared by 0.1 eV, and their lifetimes, which would smooth peaks and dips, are left out.", "A reflectance is a flat surface's at normal incidence, and the colour is that of its mirror reflection in daylight. They and ε are means over polarisations. The film is free-standing and has that mean ε, and the sunlight is AM1.5G. The sphere is far smaller than the wavelength, and a value for a range is a mean over photon energy.", "The lowest plasmon is taken as the first energy at which ε₁ rises through zero with an ε₂ under 2, or under 5 if that zero is sharp. The strongest peak of energy loss can lie far higher. Over 8 eV ε₁ often grazes zero, so the plasmon can be many eV wide, and another zero could have counted. Its energy hasn't been tested against measurement."], "structure": {"cell": {"a": 4.65, "b": 4.679, "c": 6.465, "alpha": 72.58, "beta": 71.58, "gamma": 62.83}, "sites": [["Ni", "2i", 0.0362, 0.2521, 0.4513], ["Ni", "2i", 0.2368, 0.2199, 0.0384], ["Ni", "2i", 0.3449, 0.7541, 0.7681], ["Al", "2i", 0.4686, 0.2298, 0.6331], ["Ge", "2i", 0.1529, 0.7024, 0.1647]], "relaxed_in": "r²SCAN", "starting_structure": "a calculated one from the Alexandria database"}, "values": {"unscreened_plasma_energy_of_free_electrons_eV": 3.77, "least_unscreened_plasma_energy_over_polarisations_eV": 2.9, "polarisation_of_plasmon_and_onset": "in the direction in which the crystal conducts best", "lowest_plasmon_eV": 18.93, "interband_onset_eV": null, "reflectance_percent": {"450 nm": 43, "550 nm": 49, "633 nm": 54, "650 nm": 55}, "permittivity_at_633_nm": {"ε1": -2.8, "ε2": 17}, "interband_ε2": {"0.5 eV": 70, "0.75 eV": 63, "1 eV": 36, "1.25 eV": 27, "1.5 eV": 23, "2 eV": 16, "3 eV": 10, "5 eV": 12}, "plasmonic_quality_−ε1/ε2_at_633_nm": 0.16, "colour_CIELAB": {"L*": 76, "a*": 1, "b*": 7, "C*": 8}, "sunlight_absorbed_by_an_opaque_piece_percent": 43, "daylight_through_a_10_nm_film_percent": 30, "width_of_hyperbolic_range_eV": 0.0, "absorption_of_a_small_sphere_in_water_um2_per_um3": {"400 to 700 nm": 18, "700 to 1350 nm": 5.6}, "mean_interband_ε2_from_800_to_2500_nm": 42}, "ground_state": {"method": "r²SCAN", "program": "dft", "energy_above_hull_meV_per_atom": 83, "magnetic_order": "none"}, "notes_on_the_results": {"notes": ["The free electrons' plasma energy is 3.77 eV (4.4 at 37° from c, 3.9 at 57° from b and 2.9 at 24° from a). The plasmon is given for light polarised in the direction in which the crystal conducts best. That polarisation's ε₁ first rises through zero at 2.95 eV, but with an ε₂ of 11 that is too damped to count as a plasmon. The lowest zero that is sharp, or has little loss, is the plasmon at 18.93 eV.", "Up to 8 eV, the mean ε₂ of the transitions between bands has a local peak of 12 at 4.8 eV. For light polarised in the direction in which the crystal conducts best, the ε₂ of the transitions between bands is already over 1 at 0.3 eV, the lowest energy that is looked at, so no onset is given. A clear window, in which it stays under 1 just above the plasmon, is looked for only where the plasmon lies under 5 eV.", "At 633 nm, depending on the polarisation, the reflectance runs from 51 to 57%, a contrast of 5 points by the unrounded values.", "The absorption of a small sphere of it in water has no strong, clear peak between 0.5 and 5 eV, but rises to 40 μm² per μm³ by 5 eV. The sphere's plasmon needs ε₁ near −3.5 and a small ε₂.", "From 4.82 eV to 5.60 eV, ε₁ is negative for one polarisation and positive for another, and that is the widest of several such stretches. But to count as hyperbolic it has to be larger in size than ε₂ in both, and no such range is 0.05 eV wide. Within that stretch it comes nearest at 5.21 eV, where ε is −1.4 + 11i at 48° from c and 1.6 + 12i at 39° from a."]}, "run_times": {"this_property": ["r²SCAN single point with independent-particle optics (10 atoms, 540 k-points, 270-point k-mesh for the optics, 141 bands, k·p interpolation between the k-points): 2.6 min on 16 vCPUs (Intel Xeon)."]}}